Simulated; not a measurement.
{"subject": "A step of wet etching: the Si–H bond of Si(AsH₂)(SiH₃)(OH)–H, attacked in water by OH⁻, with 3 further water molecules", "context": "The cluster is a free molecule that stands for one site of silicon with arsenic, with no lattice to hold it. The etchant is met in TMAH, KOH and ammonia baths. Clusters and etchants are crossed systematically, so this needn't be a workable etch, and one step's rate isn't a film's etch rate.", "cluster_smiles": "O[Si:1]([SiH3])([AsH2])[H:2]", "etchant_smiles": "[OH-:3]", "numbered_atoms": "1 is the centre, 2 leaves it, and 3 or an atom like it attacks. Protons on N, O, S and halogens are free to move, so the names are of the starting forms.", "total_charge": -1, "method": {"search": "A learned potential (OrbMol-v2), with a correction for the solvent that we fitted to DFT, searched at random for the complexes, intermediates and saddles, with protons passing directly or by way of the other molecules. It kept only paths on which the named etchant breaks the named bond, though a water may bind the centre too, and which leave the cluster's other bonds whole. So an attack by another of the molecules, on another bond or on a capping group may be faster. Most of that search ran on a quicker network that we taught to copy the potential, which then refined the lowest. All structures are closed shells, so no path by way of radicals, or of the solid's own electrons and holes, was searched.", "structures_and_vibrations": "B3LYP-D4 in PySCF, in a C-PCM continuum of water with SMD's radii (but at least 2 Å for metals), then converged the lowest candidates, followed each saddle downhill to both its ends by relaxations in short steps, and gave the vibrations, by differences of its forces. Its basis is def2-SVP on H to F, and def2-TZVP on heavier atoms without the main groups' f functions, with diffuse functions on N, chalcogens and halogens. Every structure, vibration and energy here is from DFT or beyond. ", "energies": "Final energies are single points by PySCF, in the def2-TZVPD basis with density fitting, in SMD's continuum of water at 25 °C, with SMD18's radii for Br and I and at least 2 Å for each metal. Elements past Kr have def2's scalar-relativistic core potentials, and there is no other relativity, no spin–orbit coupling and no counterpoise correction. The second continuum is C-PCM, with 1.2 times the van der Waals radii (1.32 Å for H, and at least 2.4 Å for metals) and no surface tensions. The values in a vacuum are on the same structures. There most ions with two or more negative charges don't bind their last electrons, which only the basis holds in. CCSD(T) is a composite estimate of its basis limit in a vacuum, with ωB97M-V's solvation energy added: Hartree–Fock in quadruple zeta, MP2's correlation extrapolated from triple and quadruple zeta (both by PySCF), and Psi4's DLPNO-CCSD(T) less its local MP2 in triple zeta, with its normal cut-offs, but for a tight one on pairs and looser ones on triples. The bases are jun-cc-pV(n+d)Z for H, B to F and Al to Cl, cc-pwCVnZ for the d block, and aug-cc-pwCVnZ less its highest diffuse shell for the heavier p block, with core potentials from Cu on. The d block's outer cores and the heavier p block's d shells are correlated, and other cores are frozen. On 14 small reactions of ours, the local approximation was 0.014 eV (0.6% of their mean size) from canonical CCSD(T) on average, and at most 0.04 eV (3%), and bound every complex a little too weakly. ωB97M-V was repeated in def2-QZVPPD, as a check of the basis. Psi4 repeated ωB97M-V as a second code, with PCMSolver's IEF-PCM on the same spheres, in the median of five tilings. It began from PySCF's orbitals in a small basis, and took from PySCF SMD's surface tensions and any core potentials' integrals.", "charges_and_bond_orders": "Charges, Wiberg's bond orders (both in intrinsic atomic orbitals) and frontier levels are ωB97M-V's in SMD. Atoms are numbered by their lines in that point's own structure, and angles are in degrees.", "free_energies": "A free energy adds to each method's energy the zero-point and thermal terms of a rigid rotor and harmonic oscillator, with Grimme's free-rotor entropy for soft modes, at 1 mol/L. Each state is the lowest arrangement that was found for it, with no symmetry number or entropy of conformers, so values are for one bond. Changes of conformer and of hydrogen bonds, the moves of protons away from an intermediate's centre or within the reactants' and products' complexes, and a metal's uptake of water are all taken to be fast.", "barriers_and_rates": "The barrier is the largest rise in free energy along the path, from the separate reactants, their complex, or any intermediate that is reached before that rise's top. B3LYP-D4, with estimated thermal terms, judges which minima off the path are so reached. But where such a minimum seemed deep enough to raise the barrier, and its way in lay within about 30 kJ/mol of that top, ωB97M-V at 25 °C settles it for all methods. Every method's barrier is along the path that is lowest by ωB97M-V, which needn't be its own lowest. Rates are Eyring's, with no tunnelling or recrossing. The continuum is that of pure water at 25 °C at every temperature, which is a rough stand-in for a hot or concentrated bath, and its own entropy is counted in the energy. Bringing molecules together costs a gas's entropy here, so a barrier from the separate reactants probably grows too fast with temperature, by roughly 15 kJ/mol in 100 K, and these rates give no reliable activation energy."}, "known_errors": "These calculations missed their check against measurements, in every method. On 31 measured rates of molecules in water, ωB97M-V's barriers are 13 kJ/mol (17%) off on average, which is over a hundredfold in rate. It orders 49 of 53 clearly different pairs of molecules' rates rightly, but its differences are about as far off as the measured ones are large. Against 19 etch rates of Si, Ge and their compounds, each taken as one site's barrier, it's 27 kJ/mol (30%) off, and orders only 16 of 21 clear pairs rightly, so it doesn't predict selectivities. Its 22 activation energies are 30 kJ/mol (51%) too low on average. No molecule tested an oxidation, fluoride's attack on Si, or any bond of Si or Ge but Si–O, and nothing tested HfO₂, ZrO₂, a low-k film or any III–V compound but AlN. For Si–Si and Si–H bonds, ωB97M-V's barriers are 4 kJ/mol (5%) off on average against five etch rates of silicon, in baths with no oxidant. Water's own path also runs in such a bath, so a barrier above water's doesn't mean that this etchant slows the step. In our own tests, three new searches in place of the one, with an earlier and less thorough way of following them up, moved 102 barriers by 4 kJ/mol (6%) on average, 13 of them by over 10, and by at most 26. Converging and vibrating the structures again in a triple-zeta basis on every atom moved 21 smaller cases' barriers by 1.2 kJ/mol (1.4%) on average, and by at most 4. The forces leave out the grid's response. Adding it, on a finer grid, moved 34 structures' free energies by 0.3 kJ/mol on average (0.4% of a typical barrier), and by at most 3.", "separate_reactants": {"about": "The zero of every level is the cluster alone at 1 mol/L, and the etchant together with its waters at 1 mol/L, each in the continuum.", "cluster": {"centre": "Si2", "centre's_charge": 0.81, "centre's_neighbours": [{"atoms": "Si2–H6", "group": "H, which leaves", "length_ang": 1.491, "bond_order": 0.89, "charge": -0.17}, {"atoms": "Si2–O1", "group": "OH", "length_ang": 1.672, "bond_order": 0.74, "charge": -0.91, "hydrogen_bonds_accepted": 0, "angle_from_the_leaving_atom": 110}, {"atoms": "Si2–Si3", "group": "SiH₃", "length_ang": 2.342, "bond_order": 0.97, "charge": 0.37, "angle_from_the_leaving_atom": 111}, {"atoms": "Si2–As4", "group": "AsH₂", "length_ang": 2.384, "bond_order": 0.96, "charge": -0.08, "angle_from_the_leaving_atom": 106}], "highest_filled_eV": -8.838, "lowest_empty_eV": 0.883}, "etchant_with_its_waters": {"molecules": "OH⁻ + 3 H₂O", "highest_filled_eV": -9.85}}, "mechanism": "associative: the centre takes a new group, and the bond breaks afterwards", "lowest_path_found": [{"point": "the reactants' complex", "molecules": "AsSi₂H₆O⁻ + 4 H₂O", "free_energy_at_25_C_kJ_per_mol": {"ωB97M-V": -12.6, "PBE0-D3(BJ)": -14.9, "r²SCAN-D4": -18.1, "LC-ωPBE-D3(BJ)": -9.7, "ωB97M-V in C-PCM": -16.6}, "energy_without_thermal_terms_by_ωB97M-V_kJ_per_mol": -76.7, "centre": "Si2", "centre's_charge": 0.84, "centre's_neighbours": [{"atoms": "Si2–H5", "group": "H, which leaves", "length_ang": 1.5, "bond_order": 0.87, "charge": -0.19}, {"atoms": "Si2–O1", "group": "O", "length_ang": 1.615, "bond_order": 0.9, "charge": -1.02, "hydrogen_bonds_accepted": 3, "angle_from_the_leaving_atom": 113}, {"atoms": "Si2–Si3", "group": "SiH₃", "length_ang": 2.355, "bond_order": 0.93, "charge": 0.3, "angle_from_the_leaving_atom": 108}, {"atoms": "Si2–As4", "group": "AsH₂", "length_ang": 2.404, "bond_order": 0.9, "charge": -0.14, "angle_from_the_leaving_atom": 104}]}, {"point": "saddle 1", "what": "Between the two ends of its descents, Si2–O9 forms.", "unstable_mode_per_cm": "139i", "that_mode_mostly_changes": ["Si2–O9"], "free_energy_at_25_C_kJ_per_mol": {"ωB97M-V": 37.4, "PBE0-D3(BJ)": 41.5, "r²SCAN-D4": 35.5, "LC-ωPBE-D3(BJ)": 43.0, "ωB97M-V in C-PCM": 32.6}, "energy_without_thermal_terms_by_ωB97M-V_kJ_per_mol": -37.2, "centre": "Si2", "centre's_charge": 0.82, "centre's_neighbours": [{"atoms": "Si2–H5", "group": "H, which leaves", "length_ang": 1.51, "bond_order": 0.84, "charge": -0.22}, {"atoms": "Si2–O1", "group": "OH", "length_ang": 1.684, "bond_order": 0.72, "charge": -0.91, "hydrogen_bonds_accepted": 0, "angle_from_the_leaving_atom": 96}, {"atoms": "Si2–Si3", "group": "SiH₃", "length_ang": 2.338, "bond_order": 0.94, "charge": 0.34, "angle_from_the_leaving_atom": 105}, {"atoms": "Si2–As4", "group": "AsH₂", "length_ang": 2.386, "bond_order": 0.93, "charge": -0.11, "angle_from_the_leaving_atom": 100}, {"atoms": "Si2–O9", "group": "OH", "length_ang": 2.414, "bond_order": 0.17, "charge": -0.91, "hydrogen_bonds_accepted": 2, "angle_from_the_leaving_atom": 176}]}, {"point": "intermediate 1", "what": "an adduct", "molecules": "AsSi₂H₈O₂⁻ + 3 H₂O", "free_energy_at_25_C_kJ_per_mol": {"ωB97M-V": -4.8, "PBE0-D3(BJ)": 1.9, "r²SCAN-D4": -2.2, "LC-ωPBE-D3(BJ)": 4.5, "ωB97M-V in C-PCM": -15.8}, "energy_without_thermal_terms_by_ωB97M-V_kJ_per_mol": -74.1, "centre": "Si2", "centre's_charge": 1.03, "centre's_neighbours": [{"atoms": "Si2–H5", "group": "H, which leaves", "length_ang": 1.489, "bond_order": 0.86, "charge": -0.2}, {"atoms": "Si2–O1", "group": "OH", "length_ang": 1.773, "bond_order": 0.53, "charge": -0.87, "hydrogen_bonds_accepted": 2, "angle_from_the_leaving_atom": 96}, {"atoms": "Si2–Si3", "group": "SiH₃", "length_ang": 2.342, "bond_order": 0.93, "charge": 0.3, "angle_from_the_leaving_atom": 119}, {"atoms": "Si2–As4", "group": "AsH₂", "length_ang": 2.741, "bond_order": 0.53, "charge": -0.44, "angle_from_the_leaving_atom": 83}, {"atoms": "Si2–O6", "group": "OH", "length_ang": 1.702, "bond_order": 0.68, "charge": -0.88, "hydrogen_bonds_accepted": 1, "angle_from_the_leaving_atom": 117}]}, {"point": "saddle 2", "what": "Between the two ends of its descents, Si2–H5 breaks.", "unstable_mode_per_cm": "82i", "that_mode_mostly_changes": ["Si2–H5"], "free_energy_at_25_C_kJ_per_mol": {"ωB97M-V": 44.6, "PBE0-D3(BJ)": 45.9, "r²SCAN-D4": 38.2, "LC-ωPBE-D3(BJ)": 51.9, "ωB97M-V in C-PCM": 32.6}, "energy_without_thermal_terms_by_ωB97M-V_kJ_per_mol": -18.3, "centre": "Si2", "centre's_charge": 1.14, "centre's_neighbours": [{"atoms": "Si2–H5", "group": "H, which leaves", "length_ang": 2.802, "bond_order": 0.07, "charge": -0.57}, {"atoms": "Si2–O1", "group": "OH", "length_ang": 1.662, "bond_order": 0.76, "charge": -0.93, "hydrogen_bonds_accepted": 0, "angle_from_the_leaving_atom": 171}, {"atoms": "Si2–Si3", "group": "SiH₃", "length_ang": 2.343, "bond_order": 0.94, "charge": 0.33, "angle_from_the_leaving_atom": 66}, {"atoms": "Si2–As4", "group": "AsH₂", "length_ang": 2.394, "bond_order": 0.9, "charge": -0.15, "angle_from_the_leaving_atom": 72}, {"atoms": "Si2–O8", "group": "OH", "length_ang": 1.671, "bond_order": 0.71, "charge": -0.91, "hydrogen_bonds_accepted": 1, "angle_from_the_leaving_atom": 83}]}, {"point": "intermediate 2", "what": "an intermediate with the bond broken and a new group on the centre", "molecules": "AsSi₂H₇O₂ + H⁻ + 3 H₂O", "free_energy_at_25_C_kJ_per_mol": {"ωB97M-V": 20.8, "PBE0-D3(BJ)": 17.8, "r²SCAN-D4": 9.4, "LC-ωPBE-D3(BJ)": 26.7, "ωB97M-V in C-PCM": 13.9}, "energy_without_thermal_terms_by_ωB97M-V_kJ_per_mol": -40.5, "centre": "Si2", "centre's_charge": 1.16, "centre's_neighbours": [{"atoms": "Si2–H5", "group": "H, which leaves", "length_ang": 3.406, "bond_order": 0, "charge": -0.52}, {"atoms": "Si2–O1", "group": "OH", "length_ang": 1.651, "bond_order": 0.77, "charge": -0.93, "hydrogen_bonds_accepted": 1, "angle_from_the_leaving_atom": 40}, {"atoms": "Si2–Si3", "group": "SiH₃", "length_ang": 2.345, "bond_order": 0.94, "charge": 0.35, "angle_from_the_leaving_atom": 148}, {"atoms": "Si2–As4", "group": "AsH₂", "length_ang": 2.389, "bond_order": 0.88, "charge": -0.15, "angle_from_the_leaving_atom": 88}, {"atoms": "Si2–O6", "group": "OH", "length_ang": 1.657, "bond_order": 0.77, "charge": -0.93, "hydrogen_bonds_accepted": 0, "angle_from_the_leaving_atom": 86}]}, {"point": "saddle 3", "what": "Between the two ends of its descents, H16 moves from O6 to H5.", "unstable_mode_per_cm": "349i", "that_mode_mostly_changes": ["H5–H16", "O6–H16"], "free_energy_at_25_C_kJ_per_mol": {"ωB97M-V": 19.5, "PBE0-D3(BJ)": 16.6, "r²SCAN-D4": 6.0, "LC-ωPBE-D3(BJ)": 26.4, "ωB97M-V in C-PCM": 12.1}, "energy_without_thermal_terms_by_ωB97M-V_kJ_per_mol": -35.9, "note": "By ωB97M-V, with the thermal terms, it lies under a neighbouring minimum, and so is no barrier from that side.", "centre": "Si2", "centre's_charge": 1.17, "centre's_neighbours": [{"atoms": "Si2–H5", "group": "H, which leaves", "length_ang": 3.334, "bond_order": 0, "charge": -0.49}, {"atoms": "Si2–O1", "group": "OH", "length_ang": 1.661, "bond_order": 0.75, "charge": -0.93, "hydrogen_bonds_accepted": 0, "angle_from_the_leaving_atom": 89}, {"atoms": "Si2–Si3", "group": "SiH₃", "length_ang": 2.356, "bond_order": 0.89, "charge": 0.27, "angle_from_the_leaving_atom": 89}, {"atoms": "Si2–As4", "group": "AsH₂", "length_ang": 2.375, "bond_order": 0.94, "charge": -0.1, "angle_from_the_leaving_atom": 146}, {"atoms": "Si2–O6", "group": "OH", "length_ang": 1.646, "bond_order": 0.77, "charge": -0.94, "hydrogen_bonds_accepted": 1, "angle_from_the_leaving_atom": 39}], "other_changing_bonds": [{"atoms": "H5–H16", "length_ang": 1.202, "bond_order": 0.32}, {"atoms": "O6–H16", "length_ang": 1.099, "bond_order": 0.54}]}, {"point": "the products' complex", "molecules": "AsSi₂H₆O₂⁻ + H₂ + 3 H₂O", "free_energy_at_25_C_kJ_per_mol": {"ωB97M-V": -88.5, "PBE0-D3(BJ)": -81.0, "r²SCAN-D4": -94.7, "LC-ωPBE-D3(BJ)": -82.2, "ωB97M-V in C-PCM": -98.0}, "energy_without_thermal_terms_by_ωB97M-V_kJ_per_mol": -129.1, "centre": "Si2", "centre's_charge": 1.19, "centre's_neighbours": [{"atoms": "Si2–H5", "group": "H₂, which leaves", "length_ang": 5.149, "bond_order": 0, "charge": 0.0}, {"atoms": "Si2–O1", "group": "OH", "length_ang": 1.672, "bond_order": 0.72, "charge": -0.95, "hydrogen_bonds_accepted": 0}, {"atoms": "Si2–Si3", "group": "SiH₃", "length_ang": 2.356, "bond_order": 0.9, "charge": 0.29}, {"atoms": "Si2–As4", "group": "AsH₂", "length_ang": 2.405, "bond_order": 0.83, "charge": -0.2}, {"atoms": "Si2–O6", "group": "O", "length_ang": 1.601, "bond_order": 0.96, "charge": -1.07, "hydrogen_bonds_accepted": 2}], "imaginary_modes_counted_as_real_per_cm": ["9i"]}], "barrier": {"at_25_C_kJ_per_mol": {"ωB97M-V": 57.2, "PBE0-D3(BJ)": 60.8, "r²SCAN-D4": 56.2, "LC-ωPBE-D3(BJ)": 61.6, "ωB97M-V in C-PCM": 49.3}, "range_over_the_methods_kJ_per_mol": 12.3, "that_range_as_percent_of_ωB97M-V's_barrier": 22, "by_ωB97M-V_it_runs": "from the reactants' complex to saddle 2", "its_parts_by_ωB97M-V_kJ_per_mol": {"energy_in_a_vacuum": 69.5, "the_continuum": -11.2, "zero_point_energy": -10.2, "thermal_enthalpy": -5.0, "minus_T_times_entropy": 14.0}, "the_same_rise_by_the_structures'_B3LYP-D4_kJ_per_mol": 77.1, "the_same_rise_in_repeats_kJ_per_mol": {"ωB97M-V/def2-QZVPPD": 57.1, "ωB97M-V by Psi4": 57.1}}, "rates": [{"celsius": 25, "barrier_by_ωB97M-V_kJ_per_mol": 57.2, "log10_of_the_rate_per_second_with_1_mol_per_L_of_etchant": {"ωB97M-V": 2.8, "PBE0-D3(BJ)": 2.1, "r²SCAN-D4": 2.9, "LC-ωPBE-D3(BJ)": 2.0, "ωB97M-V in C-PCM": 4.2}, "log10_of_the_dilute_rate_constant_from_the_separate_reactants_by_ωB97M-V_L_per_mol_s": 5.0}, {"celsius": 80, "barrier_by_ωB97M-V_kJ_per_mol": 59.1, "log10_of_the_rate_per_second_with_1_mol_per_L_of_etchant": {"ωB97M-V": 4.1, "PBE0-D3(BJ)": 3.6, "r²SCAN-D4": 4.3, "LC-ωPBE-D3(BJ)": 3.5, "ωB97M-V in C-PCM": 5.3}}], "another_path": {"mechanism": "associative: the centre takes a new group, and the bond breaks afterwards", "points": ["the reactants' complex", "saddle 1", "intermediate 1", {"point": "saddle 4", "what": "Between the two ends of its descents, Si2–H5 breaks, H10 moves from O1 to O9 and H22 moves from O9 to H5.", "unstable_mode_per_cm": "1149i", "that_mode_mostly_changes": ["H5–H22", "O9–H22"], "free_energy_at_25_C_kJ_per_mol": {"ωB97M-V": 45.4, "PBE0-D3(BJ)": 42.4, "r²SCAN-D4": 32.3, "LC-ωPBE-D3(BJ)": 51.3, "ωB97M-V in C-PCM": 36.8}, "energy_without_thermal_terms_by_ωB97M-V_kJ_per_mol": -12.1, "centre": "Si2", "centre's_charge": 1.12, "centre's_neighbours": [{"atoms": "Si2–H5", "group": "H, which leaves", "length_ang": 2.288, "bond_order": 0.16, "charge": -0.4}, {"atoms": "Si2–O1", "group": "OH", "length_ang": 1.668, "bond_order": 0.73, "charge": -0.9, "hydrogen_bonds_accepted": 1, "angle_from_the_leaving_atom": 84}, {"atoms": "Si2–Si3", "group": "SiH₃", "length_ang": 2.339, "bond_order": 0.92, "charge": 0.31, "angle_from_the_leaving_atom": 69}, {"atoms": "Si2–As4", "group": "AsH₂", "length_ang": 2.391, "bond_order": 0.89, "charge": -0.13, "angle_from_the_leaving_atom": 76}, {"atoms": "Si2–O8", "group": "OH", "length_ang": 1.693, "bond_order": 0.66, "charge": -0.93, "hydrogen_bonds_accepted": 0, "angle_from_the_leaving_atom": 178}], "other_changing_bonds": [{"atoms": "H5–H22", "length_ang": 1.078, "bond_order": 0.42}, {"atoms": "O9–H22", "length_ang": 1.175, "bond_order": 0.46}]}, "the products' complex"], "barrier_at_25_C_kJ_per_mol": {"ωB97M-V": 58.0, "PBE0-D3(BJ)": 57.3, "r²SCAN-D4": 53.5, "LC-ωPBE-D3(BJ)": 61.0, "ωB97M-V in C-PCM": 53.4}}, "net_reaction": {"about": "That bond's reaction with the neutral reagent, between separate molecules in the continuum with no explicit water, each at 1 mol/L but for water, which is pure. Against eight measured equilibria, ωB97M-V's net reactions are 28 kJ/mol (109%) too favourable for the four in which HF replaces a borate's OH, and 6 (47%) off on average for the rest.", "smiles": "O + O[SiH]([SiH3])[AsH2] >> O[Si](O)([SiH3])[AsH2] + [H][H]", "free_energy_at_25_C_kJ_per_mol": {"ωB97M-V": -78.6, "PBE0-D3(BJ)": -70.4, "r²SCAN-D4": -83.0, "LC-ωPBE-D3(BJ)": -74.6, "CCSD(T)": -76.4, "ωB97M-V in C-PCM": -86.3}, "energy_without_thermal_terms_by_ωB97M-V_kJ_per_mol": -66.0}, "starts_in_the_search": 8229, "series": ["Si(SiH₃)(OH)R–H, in which what changes is the group R on the centre", "Si(AsH₂)(SiH₃)(OH)–H with each etchant"], "structures_ang": {"the separate cluster": ["O 1.870 1.050 0.002", "Si 0.377 0.521 -0.535", "Si -0.984 0.382 1.365", "As 0.596 -1.559 -1.680", "H 2.586 1.131 -0.648", "H -0.181 1.488 -1.523", "H -1.106 1.683 2.079", "H -0.428 -0.624 2.308", "H -2.342 -0.058 0.949", "H -0.911 -1.631 -1.917", "H 0.523 -2.383 -0.398"], "the reactants' complex": ["O -0.095 -0.297 -0.316", "Si 0.434 1.217 -0.513", "Si -1.305 2.803 -0.440", "As 2.042 1.764 1.188", "H 1.179 1.408 -1.800", "O 1.456 -3.752 0.072", "O 0.799 -1.622 1.793", "O -2.689 -0.688 0.071", "O 0.450 -2.200 -2.049", "H 1.118 -3.313 -0.740", "H -2.349 2.597 -1.486", "H -1.992 2.763 0.881", "H -0.770 4.183 -0.619", "H 2.173 3.218 0.741", "H 0.985 2.093 2.239", "H 1.290 -3.075 0.767", "H 1.574 -1.124 2.096", "H 0.454 -1.093 1.010", "H -1.708 -0.532 -0.058", "H -2.866 -0.398 0.978", "H 0.219 -1.447 -1.420", "H -0.400 -2.507 -2.396"], "saddle 1": ["O 1.091 -1.010 2.363", "Si -0.145 -1.472 1.316", "Si 0.412 -2.677 -0.608", "As -1.947 0.080 1.121", "H -0.772 -2.481 2.248", "O -0.461 3.437 -1.197", "O 0.020 0.924 -2.326", "O 0.680 2.458 1.181", "O 0.986 0.174 -0.040", "H 1.618 -0.298 1.965", "H -0.244 -2.115 -1.819", "H -0.004 -4.112 -0.534", "H 1.883 -2.681 -0.844", "H -1.945 0.172 -0.396", "H -3.021 -1.004 1.152", "H -0.087 3.212 -0.315", "H -0.361 2.591 -1.693", "H -0.794 0.417 -2.463", "H -0.058 2.291 1.786", "H 0.837 1.561 0.726", "H 1.917 -0.051 -0.183", "H 0.395 0.581 -1.438"], "intermediate 1": ["O -0.891 0.917 -0.644", "Si 0.514 -0.098 -1.020", "Si 1.632 0.329 0.992", "As 2.725 -1.606 -1.612", "H 0.915 0.637 -2.251", "O -0.455 -1.483 -1.218", "O -1.683 -2.155 1.243", "O -2.217 0.578 1.718", "O -0.332 3.533 -0.005", "H -1.574 0.936 -1.334", "H 0.912 1.159 2.004", "H 1.982 -0.954 1.665", "H 2.914 1.031 0.700", "H 2.394 -2.901 -0.862", "H 2.129 -2.134 -2.921", "H 0.067 -2.254 -1.490", "H -1.944 -1.252 1.525", "H -1.274 -2.000 0.364", "H -3.144 0.811 1.563", "H -1.762 0.752 0.855", "H -0.538 2.594 -0.234", "H -0.370 3.559 0.962"], "saddle 2": ["O -0.377 -1.588 -1.277", "Si 0.143 -0.119 -0.700", "Si 1.623 0.731 -2.303", "As -1.748 1.264 -0.208", "H 1.083 2.458 -0.131", "O -2.290 -2.684 0.344", "O 1.909 1.684 1.894", "O 0.893 -0.494 0.746", "O -0.882 -1.696 2.483", "H -1.097 -2.032 -0.760", "H 2.976 0.994 -1.747", "H 1.101 1.964 -2.945", "H 1.816 -0.266 -3.407", "H -1.595 2.104 -1.469", "H -2.772 0.329 -0.860", "H -3.111 -2.179 0.236", "H 1.561 2.113 0.972", "H 2.876 1.724 1.831", "H 1.325 0.262 1.238", "H -1.892 -2.348 1.185", "H -0.201 -1.241 1.930", "H -1.341 -0.980 2.949"], "intermediate 2": ["O -1.263 -0.293 -0.144", "Si -0.359 0.409 1.045", "Si -1.136 -0.347 3.124", "As 1.938 -0.115 0.649", "H -0.812 0.539 -2.329", "O -0.506 2.060 1.014", "O 1.106 -1.028 -2.784", "O -0.319 -2.825 -1.096", "O 0.050 2.749 -1.556", "H -1.089 0.060 -1.114", "H -2.565 0.001 3.358", "H -0.999 -1.826 3.198", "H -0.326 0.248 4.221", "H 2.383 0.373 2.025", "H 1.785 -1.560 1.110", "H -0.278 2.459 0.132", "H 0.361 -0.373 -2.632", "H 1.806 -0.725 -2.182", "H -0.757 -2.081 -0.634", "H 0.250 -2.352 -1.742", "H 1.005 2.750 -1.724", "H -0.275 1.874 -1.938"], "saddle 3": ["O 1.458 -1.259 1.720", "Si 0.996 -0.928 0.159", "Si 1.533 1.308 -0.351", "As 2.136 -2.502 -1.206", "H -1.946 0.112 1.335", "O -0.621 -1.164 -0.046", "O -0.289 0.207 3.227", "O -1.586 -0.269 -2.459", "O -2.471 1.743 -0.625", "H 0.940 -0.745 2.392", "H 0.875 2.273 0.575", "H 1.110 1.652 -1.736", "H 3.003 1.534 -0.261", "H 3.468 -1.766 -1.082", "H 1.755 -1.761 -2.484", "H -1.269 -0.567 0.611", "H -0.022 1.135 3.319", "H -0.999 0.220 2.518", "H -1.245 -0.699 -1.636", "H -2.298 -0.848 -2.769", "H -2.294 1.176 0.168", "H -2.234 1.149 -1.368"], "the products' complex": ["O -1.266 1.256 0.342", "Si 0.201 0.774 -0.300", "Si 0.780 2.500 -1.795", "As 1.730 0.717 1.555", "H 0.127 -2.488 3.683", "O 0.177 -0.671 -0.987", "O -1.037 -2.544 0.363", "O 0.140 -0.850 -3.613", "O -2.247 -0.725 1.989", "H -1.669 0.617 0.981", "H 0.854 3.822 -1.108", "H -0.180 2.651 -2.929", "H 2.122 2.243 -2.390", "H 2.973 0.646 0.673", "H 1.821 2.233 1.711", "H 0.508 -1.905 3.374", "H -0.529 -1.851 -0.176", "H -0.358 -3.064 0.817", "H 0.133 -0.774 -2.609", "H -0.671 -0.406 -3.899", "H -1.827 -1.468 1.480", "H -1.783 -0.714 2.840"], "saddle 4": ["O -0.274 -0.221 -1.434", "Si -1.152 -0.358 -0.022", "Si -2.606 1.422 0.412", "As 0.177 -1.101 1.821", "H 0.007 1.512 0.607", "O 3.240 -0.526 0.009", "O 1.731 -2.222 -1.711", "O -2.058 -1.702 -0.513", "O 1.695 1.515 -0.873", "H 0.435 0.469 -1.430", "H -4.054 1.058 0.276", "H -2.429 1.920 1.802", "H -2.375 2.550 -0.531", "H -0.458 -0.144 2.819", "H -0.726 -2.270 2.222", "H 2.773 0.287 -0.317", "H 0.939 -1.645 -1.717", "H 2.353 -1.721 -1.141", "H 2.737 -0.771 0.804", "H -2.664 -2.063 0.150", "H 1.860 2.421 -1.172", "H 0.851 1.590 -0.059"]}, "run_times": ["search by a learned potential (OrbMol-v2) plus a model of solvation, 4 runs (11 to 22 atoms): 32 to 1,265 s each on 16 vCPUs (AMD EPYC).", "convergence of saddles, with the descents to their ends, by B3LYP-D4 in C-PCM water, in PySCF, 4 runs (22 atoms): 401 to 741 s each on 8 vCPUs (AMD EPYC, Intel Xeon).", "relaxation of the lowest candidates by B3LYP-D4 in C-PCM water, in PySCF, 4 runs (22 atoms): 249 to 469 s each on 8 vCPUs (AMD EPYC, Intel Xeon).", "vibrations by B3LYP-D4 in C-PCM water, in PySCF, 8 runs (22 atoms): 431 to 521 s each on 16 vCPUs (AMD EPYC, Intel Xeon).", "relaxation of the lowest candidates by B3LYP-D4 in C-PCM water, in PySCF, 5 runs (2 to 12 atoms): 12 to 147 s each on 4 vCPUs (AMD EPYC).", "vibrations by B3LYP-D4 in C-PCM water, in PySCF, 5 runs (2 to 12 atoms): 4 to 216 s each on 4 vCPUs (AMD EPYC).", "search by a learned potential (OrbMol-v2) plus a model of solvation, 2 runs (2 to 3 atoms): 10 to 13 s each on 4 vCPUs (AMD EPYC).", "def2-TZVPD single points in PySCF, in four functionals in SMD water, and in ωB97M-V also in C-PCM and a vacuum, 13 runs (2 to 22 atoms): 5 to 639 s each on 4 vCPUs (AMD EPYC).", "ωB97M-V/def2-QZVPPD single point in SMD water, in PySCF, 8 runs (22 atoms): 233 to 325 s each on 8 vCPUs (AMD EPYC).", "ωB97M-V/def2-QZVPPD single point in SMD water, in PySCF, 2 runs (11 atoms): 61 to 65 s each on 4 vCPUs (AMD EPYC)."]}